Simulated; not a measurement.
{"formula": "SmFeSb3", "space_group": "Pbcm", "property": "plasma frequency and Fermi velocity", "method": {"name": "r²SCAN", "program": "Our DFT code and BoltzTraP2 26.3.1", "known_error": "In our tests on 28 metals, its plasma frequencies missed the measured ones by 13% in the median and were mostly too high, most of all in the magnets Fe and FeSn, at 1.7 and 2.6 times the measured."}, "notes": ["The sums over the Fermi surface are at 300 K, without spin–orbit coupling. The plasma frequency is Drude's, unscreened. All electrons are taken to have one mean free path λ, which isn't calculated. Correlations that make electrons heavier are left out.", "These are the figures of the magnetic order that is given, and can change much with that order.", "The remaining notes are on the crystal's structure and ground state.", "Sm is calculated as trivalent, with its 4f electrons held in the core, so their moment and levels are left out. Its PAW file is pslibrary's, regenerated with an added f projector that was set by agreement with VASP.", "r²SCAN puts the magnetic metals Cr, Fe and Co too low in energy beside many of their compounds, so one that has been made can seem unstable, most of all where that element is among its competing phases.", "r²SCAN can give a metal moments that are too large, or that the real one lacks, and can choose the wrong order."], "caution": "Some of these results are doubtful; see the notes after them.", "structure": {"cell": {"a": 12.828, "b": 6.256, "c": 12.137}, "sites": [["Sm", "4c", 0.1971, 0.25, 0], ["Sm", "4d", 0.1901, 0.7179, 0.25], ["Fe", "8e", 0.4003, 0.5479, 0.6453], ["Sb", "4c", 0.4691, 0.25, 0], ["Sb", "4c", 0.7256, 0.25, 0], ["Sb", "4d", 0.2742, 0.2246, 0.25], ["Sb", "4d", 0.4346, 0.5884, 0.25], ["Sb", "8e", 0.003, 0.5148, 0.6233]], "relaxed_in": "r²SCAN", "starting_structure": "a measured one from the Crystallography Open Database"}, "values": {"plasma_frequency_eV": 2.31, "rms_fermi_velocity_1e5_m_per_s": 3.7, "resistivity_times_mean_free_path_1e-16_ohm_m2": 42.0, "lowest_plasma_frequency_eV": 0.59, "highest_plasma_frequency_eV": 3.0, "resistivity_times_mean_free_path_along_best_axis_1e-16_ohm_m2": 23.5, "resistivity_times_mean_free_path_along_worst_axis_1e-16_ohm_m2": 339}, "ground_state": {"method": "r²SCAN", "program": "our DFT code", "energy_above_hull_meV_per_atom": 54, "magnetic_order_without_4f_moments": "antiferromagnetic"}, "notes_on_the_results": {"notes": ["The plasma frequency is 3.00 eV along b, 2.58 along c and 0.59 along a, with a root mean square of 2.31. On their own k-mesh, these sums have 0.36 states per eV and atom at the Fermi level.", "The resistivity times λ is 23.5 × 10⁻¹⁶ Ω m² along b, 38.4 along c and 339 along a, with a harmonic mean of 42.0.", "These figures aren't quite converged: between the two densest k-meshes that were used, the lowest, the middle and the highest plasma frequency differ by 0.03, 0.15 and 0.07 eV, and their root mean square by 4%.", "A check of the slopes at some points suggests that the interpolation makes the plasma frequency about 4% too low."]}, "run_times": {"this_property": ["Our DFT code, r²SCAN single point with band energies, 29 runs (80 atoms, 48 k-points, spin-polarised): from 5.9 min (bands at 18 k-points) to 35 min (bands at 130 k-points) on 16 vCPUs, summing to 9.8 h.", "BoltzTraP2, band interpolation and Boltzmann transport, 6 runs (80 atoms, 48 bands): from 3 s (18 irreducible k-points) to 10 s (780 irreducible k-points) on 4 vCPUs, summing to 33 s.", "Together these used 157 vCPU-hours."]}}